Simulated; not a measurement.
{"formula": "La3Ga5SnO14", "space_group": "P321", "property": "point defect", "of": {"defect": "Ga on La's site"}, "method": {"name": "r²SCAN supercell at one k-point, searched from several starting structures in PBEsol, corrected for its size, and set against HSE06's band edges", "program": "VASP 6.6.1, with our DFT code for the band edges and the permittivity, and pydefect 0.10.1 for the correction"}, "notes": ["An electron that might trap itself beside it wasn't sought. This Ga has no valence electron left to give once the defect's charge is 0, so at +2 the further holes are on the host's atoms. Only the nearest neighbours are listed, so longer bonds may be left out.", "The remaining notes are on the crystal's structure and ground state.", "The gap in r²SCAN is typically 20 to 30% too narrow, by our tests."], "caution": "Some of these results are doubtful; see the notes after them.", "structure": {"cell": {"a": 8.281, "c": 5.167}, "sites": [["La", "3e", 0.4279, 0, 0], ["Ga", "2d", "1/3", "2/3", 0.4697], ["Ga", "3f", 0.7558, 0, 0.5], ["Sn", "1a", 0, 0, 0], ["O", "2d", "1/3", "2/3", 0.8191], ["O", "6g", 0.0828, 0.2266, 0.7585], ["O", "6g", 0.147, 0.6886, 0.3049]], "relaxed_in": "r²SCAN", "starting_structure": "a measured one from the Crystallography Open Database"}, "values": {"stable_charges": null, "transition_levels": null, "formation_energy_with_fermi_level_at_valence_band_top_eV": null, "formation_energy_with_fermi_level_in_mid_gap_eV": null}, "ground_state": {"method": "r²SCAN", "program": "our DFT code", "energy_above_hull_meV_per_atom": 0, "magnetic_order": "none"}, "notes_on_the_results": {"notes": ["By its imaginary polar vibration the perfect crystal would distort at 0 K, and these numbers are for the undistorted form.", "Charges from +4 to −2 were calculated, in a supercell of 69 atoms whose images lie 9.8 Å apart. There, at one mean-value k-point, away from Γ, VASP relaxed 27 defect structures with PBEsol, and then, with r²SCAN, the best at each charge that the defect held. A relaxation stops, often at its first step in the second functional, once it is predicted to gain under 4 meV more in the first or 8 meV in the second, and that gain is counted. One that runs out of steps may have up to 50 meV left. The size correction (after Kumagai and Oba) uses a static permittivity taken as 19 to 112 by axis. In our DFT code's perturbation theory with r²SCAN a polar vibration is imaginary, at 20i cm⁻¹, so the crystal has no static permittivity of its own, and that vibration is taken as real and very soft.", "The band edges are HSE06's, by our DFT code, 5.2 eV apart. Aligned by the mean electrostatic potential, HSE06's valence-band top lies 0.77 eV below r²SCAN's, and its conduction-band bottom 0.30 eV above r²SCAN's, whose gap is 4.11 eV with the supercell's settings. These values leave out spin–orbit coupling, which hardly changes the ground state's gap. Unless it is said below, a deep level stays put while those edges move, so its depth changes by that edge's shift.", "The defect's levels aren't settled, since at a charge of +4 and +3 the whole cell rearranged. Started from the same rearrangement, the perfect supercell gains nothing that matters in PBEsol, so the rearrangement is the defect's own, and reaches too far for this cell.", "The study goes on without counting those runs of the defect, so none of the numbers below is settled. That leaves no calculated state at a charge of +4 and +3, though one there may be stable. It may lie far lower, so any formation energy below may be far too high, and any charge beyond those that were calculated is a guess. As the Fermi level rises through the gap, the defect's charge goes from +2 to +1, then 0, then −2. (+2/+1) isn't settled: it comes out 0.58 eV above the valence-band top and 4.60 eV below the conduction-band bottom, but would move towards the trapped hole's level by as much as that one is too deep. The crossing (+2/0) doesn't depend on that, and lies 1.00 eV above the valence-band top. (+1/0) lies 1.41 eV above the valence-band top and 3.76 eV below the conduction-band bottom: its hole traps itself on a single O (one with 1 Ga and 2 La neighbours). That comes from the closed shell's own orbital, counted from the band edge, which avoids the self-interaction that spreads such a carrier. This level moves with that edge, so HSE06's shift is no part of its depth. This study doesn't try the perfect crystal, which may trap a hole as deeply by itself. (0/−2) lies 3.86 eV above the valence-band top and 1.32 eV below the conduction-band bottom. It takes more than one electron at once (negative U), and there the charge −1 lies 0.24 eV higher.", "At a charge of 0, it has 5 O at 1.97 to 2.09 Å, where La had 8 O at 2.44 to 2.92 Å (of which 3 O are now 3.44 to 4.03 Å away), and lies 1.0 Å off the site. At a charge of +2, it has 5 O at 1.92 to 2.07 Å, where La had 8 O at 2.44 to 2.92 Å (of which 3 O are now 2.85 to 3.64 Å away), and lies 0.5 Å off the site, and one O atom has moved 1.9 Å off its site, and two O have formed a bond of 1.51 Å. At a charge of −2, it has 5 O at 2.39 to 2.87 Å, where La had 8 O at 2.44 to 2.92 Å (of which 3 O are now 2.93 to 3.32 Å away). At a charge of +1 the defect has the trapped hole. 78% of its orbital is on one O, with 7% on another O nearby. The first O's bond to Ga, of 1.79 Å, lengthens by 0.05 Å, and its 2 bonds to La, of 2.43 Å, lengthen by between 0.18 and 0.22 Å.", "Formation energy, not settled: 2.60 eV with the Fermi level in mid-gap (0.61 eV at the valence-band top and −0.03 eV at the conduction-band bottom), under the conditions of growth that favour the defect most, with chemical potentials, counted from the elements at 0 K, of −0.86 eV for Ga and −5.29 eV for La, in equilibrium with solid Ga₂O₃ from the Materials Project and solid La₂Sn₂O₇ from the Materials Project. Under the conditions that favour it least, it costs 0.11 eV more. Where the energy is below zero, the defect would form until it had moved the Fermi level.", "At a charge of −2 the defect can capture a hole from the valence-band top, which frees 3.62 eV. Its luminescence isn't settled, since its levels aren't, so these numbers are only for information. The atoms then move, by 8.6 amu^½ Å in mass-weighted distance, and give 1.86 eV to phonons, so the emission peaks at 1.77 eV. Of that relaxation, 0.41 eV is the correction for the cell's size, mostly for the ions' polarisation beyond it. The motion and its forces are only those within the cell. By the forces that set off that motion, the phonons' mean energy is 30 meV, and so the Huang–Rhys factor is 61. That makes the band 0.56 eV wide at half its height in the cold, and 0.77 eV at 300 K. The two states' parabolas cross 0.42 eV up, which is the classical barrier to capture without light. Any error in HSE06's gap passes into these energies. This capture is at the level (−1/−2), 3.62 eV above the valence-band top and 1.55 eV below the conduction-band bottom. That isn't among the levels above, since the state at a charge of −1 misses being stable by 0.24 eV where it comes nearest. In that state, with one unpaired electron and 51% of the atoms' spin on one Ga, it has 5 O at 1.98 to 3.04 Å, where La had 8 O at 2.44 to 2.92 Å (of which 3 O are now 3.09 to 3.68 Å away), and lies 0.6 Å off the site.", "At a charge of +4 and +3 at least one starting structure didn't settle, or rearranged the whole cell, and is left out.", "These further numbers aren't settled. States at a charge of +4 and +3 aren't counted, since the whole cell rearranged. If they are counted, then by r²SCAN's own states, at +4, +3, +2, +1, 0, −1 and −2, without the trapped one, (+4/+1) lies 0.89 eV above the valence-band top, and the uncounted state at a charge of +3 misses being stable by 0.04 eV."], "on_the_method": {"known_error": "This sort of defect wasn't checked systematically, but donors' levels deeper than 0.1 eV were 0.4 eV from measured ones on average, and anion vacancies' 0.6 eV; formation energies were 0.5 eV off for Schottky and Frenkel pairs, nearly all in halides, and a like calculation of neutral oxygen vacancies was 0.8 eV off."}}, "run_times": {"this_property": ["Our DFT code, r²SCAN single point (23 atoms, 36 k-points): 14 s on 4 vCPUs (AMD EPYC).", "Our DFT code, HSE06 single point with band energies (23 atoms, 36 k-points, bands at 1 k-point): 1.8 min on 16 vCPUs (AMD EPYC).", "Our DFT code, r²SCAN single point with band energies (23 atoms, 72 k-points, bands at 4 k-points): 20 s on 4 vCPUs (AMD EPYC).", "Our DFT code, r²SCAN DFPT Γ-point phonons, permittivity and Born charges with their ground state (23 atoms, 36 k-points, further k-points of its own for the field's response): 80 s on 16 vCPUs (AMD EPYC).", "pydefect, finite-size charge corrections, 48 runs: 2 to 9 s each on 4 vCPUs, summing to 3.0 min.", "Its runs, timed or not, include those on the perfect crystal, and any on an element, but not those behind its hull of competing phases."]}}